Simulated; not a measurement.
{"formula": "C4H6ON2S2", "space_group": "P-1", "property": "refractive index and optical absorption", "method": {"name": "r²SCAN+rVV10 by independent particles, moved to HSE06's gap, without excitons, local fields, phonons or spin–orbit coupling", "program": "dft", "known_error": "In our tests on three crystals of molecules or rare-gas atoms the refractive index was 6 to 9% too high, partly because their relaxed cells are denser than the measured ones."}, "notes": ["Local fields, which are strong in a molecule or a molecular ion, would lower the index most along its bonds, and can halve the birefringence, though they hardly changed a carbonate's.", "The onsets rest on HSE06's gap, which is too narrow in such crystals, and leave out excitons, which lower a real edge and so take back much of that error, or reverse it. In our two tests, that gap lay 0.3 and 0.4 eV above the measured edge of absorption.", "Coordinates of k are in the reciprocal axes of the conventional cell.", "The remaining notes are on the crystal's structure and ground state.", "In a crystal of molecules, the gap in r²SCAN+rVV10 was typically 35 to 45% narrower than by G₀W₀ in our tests."], "structure": {"cell": {"a": 5.78, "b": 8.06, "c": 8.756, "alpha": 115.68, "beta": 92.79, "gamma": 110.54}, "sites": [["C", "2i", 0.0814, 0.4597, 0.2566], ["C", "2i", 0.1675, 0.3584, 0.7669], ["C", "2i", 0.2137, 0.199, 0.1993], ["C", "2i", 0.3985, 0.1605, 0.2911], ["H", "2i", 0.0172, 0.0989, 0.1802], ["H", "2i", 0.2475, 0.186, 0.0737], ["H", "2i", 0.3767, 0.6158, 1.0051], ["H", "2i", 0.3576, 0.1727, 0.4151], ["H", "2i", 0.3811, 0.0073, 0.2078], ["H", "2i", 0.4064, 0.7337, 0.6851], ["O", "2i", 0.2454, 0.4068, 0.3108], ["N", "2i", 0.095, 0.652, 0.8873], ["N", "2i", 0.2298, 0.546, 0.896], ["S", "2i", 0.0918, 0.7001, 0.3875], ["S", "2i", 0.3065, 0.2037, 0.7523]], "relaxed_in": "r²SCAN+rVV10", "starting_structure": "a measured one from the Crystallography Open Database"}, "values": {"refractive_index_at_long_wavelengths": 1.84, "electronic_permittivity": 3.38, "refractive_index_at_589_nm": 1.9, "refractive_index_at_589_nm_by_polarisation": {"at 39° from c": 1.59, "at 55° from c": 1.88, "at 30° from b": 2.17}, "birefringence_at_long_wavelengths": 0.492, "birefringence_at_589_nm": 0.581, "abbe_number": 17, "onset_of_direct_absorption_at_1_per_μm_eV": 3.81, "onset_above_band_gap_eV": 0.07, "onset_of_direct_absorption_at_10_per_μm_eV": 3.89, "direct_absorption_at_589_nm_per_μm": 0, "efficiency_of_an_ideal_solar_cell_0.5_μm_thick_by_direct_absorption_percent": 0.3}, "ground_state": {"method": "r²SCAN+rVV10", "program": "dft", "energy_above_hull_meV_per_atom": 267, "magnetic_order": "none"}, "notes_on_the_results": {"notes": ["Every transition is moved up by 0.75 eV, which makes the least direct gap 3.74 eV, as in HSE06. That is also its band gap.", "The transition across r²SCAN+rVV10's least direct gap, at the zone-boundary point k = (0.5, 0, −0.5), is forbidden or nearly so: its Kane energy 2|p|²/m is under 0.01 eV. The first transition at that point whose mean Kane energy is 1 eV or more lies 0.09 eV higher.", "Some polarisation reaches 1 per μm at 3.79 eV, and at 4.87 eV all of them do, a spread of 1.08 eV. The first polarisation lies at 26° from b and the last at 57° from c, 85° apart.", "Up to 11 eV, the mean ε₂, smoothed by 0.1 eV, has 6 peaks, of which the lowest in energy and the most prominent are 4.0 at 4.3 eV, 2.4 at 5.7 eV, 3.5 at 7.0 eV and 4.0 at 10.5 eV.", "The remaining notes are on the crystal's structure and ground state.", "Its volume ends 7% smaller than in the measured structure from which it began. The calculation leaves out thermal and zero-point expansion."]}, "run_times": {"this_property": ["HSE06 single point with band energies (30 atoms, 36 k-points, bands at 6 k-points): 21 s on 16 vCPUs (AMD EPYC).", "r²SCAN+rVV10 single point with independent-particle optics (30 atoms, 60 k-points, 128 bands, k·p interpolation between the k-points): 22 s on 16 vCPUs (AMD EPYC).", "r²SCAN+rVV10 single point with independent-particle optics (30 atoms, 60 k-points, 1 k-point for the optics, 44 empty bands): 18 s on 16 vCPUs (AMD EPYC).", "Together these used 16 vCPU-minutes."]}}